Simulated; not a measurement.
{"formula": "LiNbO2", "space_group": "R3m", "property": "point defect", "of": {"defect": "S on O's site", "site": ["O", "3a", 0, 0, 0.4216]}, "method": {"name": "r²SCAN supercell at one k-point, searched from several starting structures in PBEsol, corrected for its size, and set against HSE06's band edges", "program": "VASP 6.6.1, with our DFT code for the band edges and the permittivity, and pydefect 0.10.1 for the correction"}, "notes": ["O₂ is taken as no richer than at 1000 K and 1 bar, and all else is at 0 K.", "An electron that might trap itself beside it wasn't sought. Only the nearest neighbours are listed, so longer bonds may be left out. In such a compound of Nb, HSE06's gap may be too wide as well as too narrow, and the levels' depths err with it. The edges' error also passes into the formation energies of charged states, and of those with a shallow or localised carrier.", "The remaining notes are on the crystal's structure and ground state.", "The gap in r²SCAN is typically 20 to 30% too narrow, by our tests."], "caution": "Some of these results are doubtful; see the notes after them.", "values": {"host_band_gap_eV": 2.45, "stable_charges": [0], "further_charges_may_be_stable": true, "transition_levels": [], "formation_energy_with_fermi_level_at_valence_band_top_eV": {"0": 1.61}, "formation_energy_with_fermi_level_in_mid_gap_eV": 1.61, "growth_for_these_energies": {"favours_the_defect": "most", "chemical_potentials_from_elements_at_0_K_eV": {"S": -2.5, "O": -4.66}, "in_equilibrium_with": ["solid LiNbS₂ from the Materials Project"]}}, "structure": {"cell": {"a": 2.896, "c": 15.904}, "sites": [["Li", "3a", 0, 0, 0], ["Nb", "3a", 0, 0, 0.1717], ["O", "3a", 0, 0, 0.4216], ["O", "3a", 0, 0, 0.5889]], "relaxed_in": "r²SCAN", "starting_structure": "a calculated one from the Alexandria database"}, "ground_state": {"method": "r²SCAN", "program": "our DFT code", "energy_above_hull_meV_per_atom": 26, "magnetic_order": "none"}, "notes_on_the_results": {"notes": ["Charges from +2 to −2 were calculated, in a supercell of 80 atoms whose images lie 9.9 Å apart. There, at one mean-value k-point, away from Γ, VASP relaxed 16 defect structures with PBEsol, and then, with r²SCAN, the best at each charge that the defect held. A relaxation stops, often at its first step in the second functional, once it is predicted to gain under 4 meV more in the first or 8 meV in the second, and that gain is counted. One that runs out of steps may have up to 50 meV left. The size correction (after Kumagai and Oba) uses a static permittivity of 8.3 to 18.1 by axis. Of two sites it is on the one that is lowest at a charge of 0, by 0.26 eV in PBEsol. Its other charges were started only there, and on another site its levels may differ.", "Aligned by the mean electrostatic potential, HSE06's valence-band top lies 0.32 eV below r²SCAN's, and its conduction-band bottom 0.29 eV above r²SCAN's, whose gap is 1.83 eV with the supercell's settings. Unless it is said below, a deep level stays put while those edges move, so its depth changes by that edge's shift.", "The defect is neutral at every Fermi level, with no level in the gap.", "At a charge of 0, it has 3 Li at 2.25 Å and 3 Nb at 2.39 Å, where O had 3 Nb at 2.13 Å and 3 Li at 2.18 Å, and lies 0.3 Å off the site.", "These further numbers aren't settled. A state at a charge of −1 isn't counted, since a carrier is too loosely held for this method to be trusted on its energy. If it is counted, then by r²SCAN's own states, at 0, −1 and −2, (0/−1) lies 0.12 eV below the conduction-band bottom. A carrier in a wide orbital is counted from its band edge there, and moves with it from r²SCAN to HSE06. The energy of so spread an electron depends on the cell. At its one k-point, the perfect crystal's lowest empty level lies 0.00 eV above the conduction-band bottom.", "The remaining notes are on the crystal's structure and ground state.", "The crystal lies 26 meV per atom above another structure of this formula, a measured one (COD 1008671) in space group P6_3/mmc."], "on_the_method": {"known_error": "This sort of defect wasn't checked systematically, but donors' levels deeper than 0.1 eV were 0.4 eV from measured ones on average, and anion vacancies' 0.6 eV; formation energies were 0.5 eV off for Schottky and Frenkel pairs, nearly all in halides, and a like calculation of neutral oxygen vacancies was 0.8 eV off."}}, "run_times": {"this_property": ["Our DFT code, r²SCAN single point (4 atoms, 256 k-points): 6 s on 4 vCPUs (AMD EPYC).", "Our DFT code, HSE06 single point with band energies (4 atoms, 256 k-points, bands at 2 k-points): 16 s on 16 vCPUs (AMD EPYC).", "Our DFT code, r²SCAN single point with band energies (4 atoms, 500 k-points, bands at 4 k-points): 5 s on 4 vCPUs (AMD EPYC).", "Our DFT code, r²SCAN DFPT Γ-point phonons, permittivity and Born charges with their ground state (4 atoms, 400 k-points, further k-points of its own for the field's response): 21 s on 4 vCPUs (AMD EPYC).", "pydefect, finite-size charge corrections, 15 runs: 2 to 3 s each on 4 vCPUs (AMD EPYC), summing to 32 s.", "Its runs, timed or not, include those on the perfect crystal, and any on an element, but not those behind its hull of competing phases."]}}